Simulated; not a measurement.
{"formula": "CdAlBO4", "space_group": "I-4", "property": "spin–orbit splittings at the band edges", "method": {"name": "r²SCAN with spin–orbit coupling", "program": "dft", "known_error": "In our tests on 11 semiconductors with no atom heavier than tellurium, r²SCAN's split-off energies were typically 5% under the measured ones (in Carrier and Wei, arXiv:cond-mat/0403409), while its gaps are usually too narrow, and its spin splittings have had only one test against measurement (Sakano et al., arXiv:1205.3005)."}, "notes": ["The bands, and so the gap, were made self-consistent with spin–orbit coupling, with no atom moved.", "Coordinates of k are in the reciprocal axes of the conventional cell.", "The remaining notes are on the crystal's structure and ground state.", "The gap in r²SCAN is typically 20 to 30% too narrow, by our tests."], "values": {"r²SCAN_gap_without_the_coupling_eV": 3.71, "r²SCAN_gap_with_the_coupling_eV": 3.71, "valence_top_at": "zone-boundary point k = (0.5, 0, 0.5)", "conduction_bottom_at": "Γ", "valence_spin_splitting_meV": 0, "valence_spin_splitting_coefficient_α_eV_Å": "under 0.05", "conduction_spin_splitting_meV": 0, "conduction_spin_splitting_coefficient_α_eV_Å": "under 0.05"}, "structure": {"cell": {"a": 4.751, "c": 7.016}, "sites": [["Cd", "2a", 0, 0, 0], ["Al", "2b", 0, 0, 0.5], ["B", "2c", 0, 0.5, 0.25], ["O", "8g", 0.1382, 0.2812, 0.3664]], "relaxed_in": "r²SCAN", "starting_structure": "a calculated one, made by putting other elements into a structure from the Materials Project or the Crystallography Open Database and relaxing it with the learned potential PET-OMat"}, "ground_state": {"method": "r²SCAN", "program": "dft", "energy_above_hull_meV_per_atom": 15, "magnetic_order": "none"}, "notes_on_the_results": {"notes": ["Without the coupling, neither edge is a threefold level that lies clear of the other bands, so no split-off energy is given.", "Spins at the valence edge: the band's two branches lie within 1 meV of each other. Near the zone-boundary point k = (0.5, 0, 0.5) they have no splitting that is linear in k, or one with a coefficient under 0.05 eV Å. The fit gives about 0.032, which is too small to be resolved here.", "Spins at the conduction edge: the band's two branches lie within 1 meV of each other. Near Γ they have no splitting that is linear in k, or one with a coefficient under 0.05 eV Å."]}, "run_times": {"this_property": ["r²SCAN+SOC single point with band energies (7 atoms, 5×5×5 k-mesh, with a search for the band edges over many further k-points): 8 s on 16 vCPUs (Intel Xeon)."]}}